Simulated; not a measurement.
{"material": "amorphous Ta₅₁Ti₄₉", "nominal_atomic_percent": {"Ta": 51.0, "Ti": 49.0}, "how_its_cells_were_made": "The learned potential PET-MAD-S 1.6 cooled 6 melts of about 99 atoms (starting temperature 2200 to 2400 K) at 17 to 170 K/ps, with its pressure corrected to DFT's, to 45% of their starting temperature, and then to 300 K in a few ps. VASP, in r²SCAN at one k-point, without spin, then relaxed each glass's atoms and volume at 0 K. So fast a quench leaves more disorder than a real glass has, and the composition may really crystallise or unmix.", "cell": "Number 3 of 4. One cell's values scatter about the glass's.", "atoms_in_the_cell": {"Ta": 50, "Ti": 48}, "structure": {"method": "A learned potential's quench, relaxed in r²SCAN by VASP.", "cubic_cell_side_angstrom": 12.056, "positions_angstrom": {"Ta": [[8.83, 8.78, 2.18], [5.36, 5.36, 5.04], [8.7, 2.44, 6.95], [9.76, 10.34, 9.85], [1.96, 9.91, 11.84], [0.9, 7.11, 11.52], [10.11, 5.19, 8.32], [3.43, 7.59, 3.86], [2.54, 4.64, 0.19], [0.75, 4.74, 9.8], [7.79, 6.06, 10.1], [4.84, 2.69, 0.83], [6.47, 9.73, 1.21], [0.59, 0.81, 4.05], [10.41, 6.79, 0.96], [7.61, 3.76, 11.98], [4.9, 2.63, 3.93], [7.0, 0.79, 5.14], [6.2, 7.8, 5.72], [3.34, 6.07, 9.98], [5.78, 10.08, 3.96], [8.29, 8.2, 8.22], [9.92, 4.38, 5.42], [7.89, 1.62, 2.15], [5.57, 8.53, 8.53], [5.85, 7.41, 2.74], [4.1, 5.06, 2.48], [3.02, 8.69, 9.59], [1.26, 2.26, 8.41], [7.76, 5.49, 6.75], [11.11, 9.4, 0.21], [0.84, 7.06, 8.24], [10.58, 7.51, 9.92], [9.7, 1.63, 4.27], [10.76, 9.36, 7.39], [11.02, 6.25, 3.65], [0.02, 3.61, 3.97], [5.4, 3.34, 9.68], [1.47, 5.88, 2.41], [0.47, 4.66, 6.74], [10.73, 2.63, 9.14], [5.8, 3.13, 6.73], [5.57, 5.8, 8.3], [8.26, 11.14, 3.52], [10.18, 4.72, 11.06], [11.31, 1.81, 1.79], [6.51, 0.86, 8.12], [1.08, 8.51, 2.08], [2.38, 2.47, 5.55], [11.56, 1.95, 6.37]], "Ti": [[11.45, 11.99, 8.39], [8.74, 11.32, 0.33], [11.54, 11.95, 11.32], [11.04, 8.96, 3.91], [2.89, 0.79, 0.53], [9.44, 4.06, 2.31], [4.59, 0.73, 10.33], [10.99, 11.29, 5.43], [3.78, 1.58, 7.97], [3.15, 4.33, 7.72], [1.01, 11.42, 1.7], [3.37, 7.01, 6.92], [1.65, 12.03, 6.62], [1.53, 9.41, 7.09], [3.24, 0.42, 3.46], [1.65, 10.17, 4.25], [7.96, 3.52, 9.23], [6.61, 4.33, 2.34], [3.92, 9.54, 5.86], [5.66, 7.89, 11.13], [10.59, 11.28, 2.41], [0.4, 9.64, 9.67], [3.72, 9.96, 2.05], [5.33, 5.27, 11.84], [9.64, 2.02, 11.88], [3.5, 7.45, 0.76], [11.92, 4.37, 1.05], [2.05, 11.96, 9.88], [8.95, 11.64, 7.2], [8.29, 8.65, 11.32], [0.56, 2.36, 11.39], [6.89, 10.69, 9.84], [5.56, 0.2, 2.16], [7.59, 6.48, 0.87], [8.66, 8.96, 5.35], [1.02, 7.43, 5.17], [7.55, 3.51, 4.53], [8.19, 6.34, 3.9], [6.76, 1.01, 11.62], [4.46, 0.15, 5.85], [6.54, 10.36, 6.69], [2.13, 2.89, 2.39], [4.6, 10.53, 11.43], [3.0, 2.89, 10.44], [4.13, 10.86, 8.31], [8.7, 0.84, 9.71], [10.38, 6.96, 6.34], [2.57, 5.03, 4.85]]}}, "density": {"method": "The volume that VASP's r²SCAN gave after the learned potential's quench.", "known_error": "Against 31 measured amorphous metals it was 3% high on average, and its root-mean-square error in a change was 9%.", "g_per_cm3": 10.8}, "resistivity": {"method": "Calculated by the Kubo–Greenwood formula, in r²SCAN without spin, by our plane-wave PAW DFT code, at 500 eV on a shifted 3×3×3 mesh. The formula's delta function is broadened to a half-width of 0.1 eV at 1/e of its height. The conductivity is averaged over the axes. The structure is VASP's relaxed one, with no thermal motion, so the temperature enters only by the Fermi function. Spin–orbit coupling, localisation beyond the cell, and a real sample's impurities, voids and surfaces are left out.", "known_error": "It narrowly missed our bar on 93 measured amorphous metals with under 40% of Mn, Fe and Co. It was about 10% low on average, and the root-mean-square error of the logarithm was 26% (32% among films), against 53% for one constant. By a split made afterwards, the 71 that are based on transition metals give 21% against 28%, with 83% of clearly different pairs in the right order, where our bar is 85%. All ten that measure over 300 µΩ cm came out at 0.4 to 0.7 of that. Only one of the 93 held nitrogen, and none was a boride or phosphide of an early transition metal.", "cautions": ["Some of these results are doubtful; see the notes after them."], "at_300_k_microohm_cm": 159.0, "at_other_broadenings_microohm_cm": {"0.05 eV": 158.0, "0.2 eV": 153.0, "0.4 eV": 144.0}, "notes_on_the_results": {"cautions": ["In this cell, Bragg reflections are stronger than in most of our glasses, and such partial order can lower the resistivity.", "Among the checked alloys that were calculated at 100 to 200 µΩ cm, one constant did as well as this method (22%), so a small difference from another such alloy may not be real."]}}, "density_of_states": {"method": "Our sums over the same levels, in r²SCAN without spin, by our plane-wave PAW DFT code, each broadened by exp(−x²/s²) with s = 0.15 eV, and counting both spins.", "known_error": "It wasn't checked against measurements. A measured Sommerfeld coefficient is larger than the bare one, by the electrons' coupling to vibrations and spins.", "at_the_fermi_level_per_ev_and_atom": 1.1}, "run_times": ["r²SCAN ground state and Kubo–Greenwood sums in our DFT code (98 atoms): 390 s on 16 vCPUs (AMD EPYC)."]}